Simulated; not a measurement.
{"series": "Permittivity and gap: rock-salt MgO with 1 Be for Mg in 16 formula units, as a (hkl) film clamped to the lattice of NbN", "what_changes": "the film's plane", "about": "These values are gathered from the members' own records, and the series may have further members that aren't given here. A pair of members is compared in the methods that have both. The methods disagree on it if two put it in opposite orders, each by more than any stated margin, and it's otherwise too close to tell if one is within that margin. Signs are counted likewise. A percentage is null where the mean size is within the margin. Agreement between methods doesn't show that they're right.", "quantities": [{"quantity": "1000 over the static permittivity normal to the film", "methods_and_checks": ["DFT in VASP at 0 K, in small ordered cells, from structures that the learned potential PET-MAD proposed. Each functional has its own relaxations. Of the checks against measurements that bear on such cells, r²SCAN+rVV10 passed 2 and missed 2, as the members' records say. It missed the check of changes with doping and alloying. A doped cell is one arrangement in one shape of cell, either of which can decide the sign of a change. Measured films of about Mg₁₃Be₃O₁₆ have a permittivity of 18 (Lee and others), nearly twice MgO's, which this method misses: r²SCAN+rVV10 gives about 9.6, against MgO's 9.5."], "members": [{"member": "(001)", "note": "By formal charges, its ions' shifts give a polarisation in µC/cm² of 14.6 in r²SCAN+rVV10, 13.8 in PBEsol and 13.9 in the LDA.", "r²SCAN+rVV10": 137.8, "PBEsol": 124.0, "LDA": 128.1}, {"member": "(111)", "note": "By formal charges, its ions' shifts give a polarisation in µC/cm² of 14.3 in r²SCAN+rVV10, 13.9 in PBEsol and 13.9 in the LDA.", "r²SCAN+rVV10": 81.0, "PBEsol": 80.0, "LDA": 83.3}], "agreement": {"margin": 0.9, "all methods": {"on_each_member's_sign": {"agree": 2, "disagree": 0}, "on_each_pair's_order": {"agree": 1, "disagree": 0}}, "PBEsol against r²SCAN+rVV10": {"on_each_member's_sign": {"agree": 2, "disagree": 0}, "on_each_pair's_order": {"agree": 1, "disagree": 0}, "mean_difference": -7.4, "mean_absolute_difference_as_percent_of_the_mean_size": 6.8, "mean_absolute_difference_in_changes_between_members_as_percent_of_their_mean_size": 22.5}, "LDA against r²SCAN+rVV10": {"on_each_member's_sign": {"agree": 2, "disagree": 0}, "on_each_pair's_order": {"agree": 1, "disagree": 0}, "mean_difference": -3.7, "mean_absolute_difference_as_percent_of_the_mean_size": 5.5, "mean_absolute_difference_in_changes_between_members_as_percent_of_their_mean_size": 21.1}}}, {"quantity": "1000 over the mean static permittivity", "methods_and_checks": ["DFT in VASP at 0 K, in small ordered cells, from structures that the learned potential PET-MAD proposed. Each functional has its own relaxations. Of the checks against measurements that bear on such cells, r²SCAN+rVV10 passed 2 and missed 2, as the members' records say. It missed the check of changes with doping and alloying. A doped cell is one arrangement in one shape of cell, either of which can decide the sign of a change. Measured films of about Mg₁₃Be₃O₁₆ have a permittivity of 18 (Lee and others), nearly twice MgO's, which this method misses: r²SCAN+rVV10 gives about 9.6, against MgO's 9.5."], "members": [{"member": "(001)", "note": "By formal charges, its ions' shifts give a polarisation in µC/cm² of 14.6 in r²SCAN+rVV10, 13.8 in PBEsol and 13.9 in the LDA.", "r²SCAN+rVV10": 62.9, "PBEsol": 68.0, "LDA": 66.4}, {"member": "(111)", "note": "By formal charges, its ions' shifts give a polarisation in µC/cm² of 14.3 in r²SCAN+rVV10, 13.9 in PBEsol and 13.9 in the LDA.", "r²SCAN+rVV10": 78.3, "PBEsol": 78.2, "LDA": 81.4}], "agreement": {"margin": 0.7, "all methods": {"on_each_member's_sign": {"agree": 2, "disagree": 0}, "on_each_pair's_order": {"agree": 1, "disagree": 0}}, "PBEsol against r²SCAN+rVV10": {"on_each_member's_sign": {"agree": 2, "disagree": 0}, "on_each_pair's_order": {"agree": 1, "disagree": 0}, "mean_difference": 2.5, "mean_absolute_difference_as_percent_of_the_mean_size": 3.7, "mean_absolute_difference_in_changes_between_members_as_percent_of_their_mean_size": 33.8}, "LDA against r²SCAN+rVV10": {"on_each_member's_sign": {"agree": 2, "disagree": 0}, "on_each_pair's_order": {"agree": 1, "disagree": 0}, "mean_difference": 3.3, "mean_absolute_difference_as_percent_of_the_mean_size": 4.7, "mean_absolute_difference_in_changes_between_members_as_percent_of_their_mean_size": 2.6}}}, {"quantity": "the permittivity between fields of ±1 MV/cm normal to the film", "methods_and_checks": ["DFT in VASP at 0 K, in small ordered cells, from structures that the learned potential PET-MAD proposed. Each functional has its own relaxations. For such cells it has no check against measurements. A doped cell is one arrangement in one shape of cell, either of which can decide the sign of a change."], "members": [{"member": "(001)", "r²SCAN+rVV10": 7.26, "PBEsol": 8.07, "LDA": 7.82}, {"member": "(111)", "r²SCAN+rVV10": 12.3, "PBEsol": 12.5, "LDA": 12.0}], "agreement": {"margin": 0.4, "all methods": {"on_each_member's_sign": {"agree": 2, "disagree": 0}, "on_each_pair's_order": {"agree": 1, "disagree": 0}}, "PBEsol against r²SCAN+rVV10": {"on_each_member's_sign": {"agree": 2, "disagree": 0}, "on_each_pair's_order": {"agree": 1, "disagree": 0}, "mean_difference": 0.505, "mean_absolute_difference_as_percent_of_the_mean_size": 5.2, "mean_absolute_difference_in_changes_between_members_as_percent_of_their_mean_size": 12.1}, "LDA against r²SCAN+rVV10": {"on_each_member's_sign": {"agree": 2, "disagree": 0}, "on_each_pair's_order": {"agree": 1, "disagree": 0}, "mean_difference": 0.13, "mean_absolute_difference_as_percent_of_the_mean_size": 4.4, "mean_absolute_difference_in_changes_between_members_as_percent_of_their_mean_size": 17.1}}}, {"quantity": "the gap, in eV", "methods_and_checks": ["DFT in VASP at 0 K, in small ordered cells, from structures that the learned potential PET-MAD proposed. Each functional has its own relaxations, but for the hybrids and any G₀W₀, which are on the r²SCAN+rVV10 structures. Of the checks against measurements that bear on such cells, HSE06 passed 1 and missed none, as the members' records say. A doped cell is one arrangement in one shape of cell, either of which can decide the sign of a change."], "members": [{"member": "(001)", "r²SCAN+rVV10": 4.85, "PBEsol": 3.99, "LDA": 4.24, "HSE06": 5.74, "dielectric-dependent hybrid": 7.05}, {"member": "(111)", "r²SCAN+rVV10": 4.44, "PBEsol": 3.66, "LDA": 3.86, "HSE06": 5.34, "dielectric-dependent hybrid": 6.62}], "agreement": {"margin": 0.02, "all methods": {"on_each_member's_sign": {"agree": 2, "disagree": 0}, "on_each_pair's_order": {"agree": 1, "disagree": 0}}, "PBEsol against r²SCAN+rVV10": {"on_each_member's_sign": {"agree": 2, "disagree": 0}, "on_each_pair's_order": {"agree": 1, "disagree": 0}, "mean_difference": -0.82, "mean_absolute_difference_as_percent_of_the_mean_size": 17.7, "mean_absolute_difference_in_changes_between_members_as_percent_of_their_mean_size": 19.5}, "LDA against r²SCAN+rVV10": {"on_each_member's_sign": {"agree": 2, "disagree": 0}, "on_each_pair's_order": {"agree": 1, "disagree": 0}, "mean_difference": -0.595, "mean_absolute_difference_as_percent_of_the_mean_size": 12.8, "mean_absolute_difference_in_changes_between_members_as_percent_of_their_mean_size": 7.3}, "HSE06 against r²SCAN+rVV10": {"on_each_member's_sign": {"agree": 2, "disagree": 0}, "on_each_pair's_order": {"agree": 1, "disagree": 0}, "mean_difference": 0.895, "mean_absolute_difference_as_percent_of_the_mean_size": 19.3, "mean_absolute_difference_in_changes_between_members_as_percent_of_their_mean_size": 2.4}, "dielectric-dependent hybrid against r²SCAN+rVV10": {"on_each_member's_sign": {"agree": 2, "disagree": 0}, "on_each_pair's_order": {"agree": 1, "disagree": 0}, "mean_difference": 2.19, "mean_absolute_difference_as_percent_of_the_mean_size": 47.1, "mean_absolute_difference_in_changes_between_members_as_percent_of_their_mean_size": 4.9}}}]}